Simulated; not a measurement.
{"material": "amorphous SiO₂/largely crystalline HfO₂ with an oxide layer of 75% Dy and 25% Al", "family": "dipole layers between amorphous silica and largely crystalline hafnia", "design": {"dopant": "Dy", "codopant": "Al", "share": 25}, "added_cations_1e14_per_cm2": {"Al": 1.81, "Dy": 5.44}, "method": "Learned potentials made this structure. NEP89 quenched the two films, and PET-MAD relaxed them, and then, with every mass set to 25 u, melted the middle of the stack at 5000 K, held it at 3200 K for 4.5 ps, cooled it to 1400 K in 9 ps and then to 100 K, and relaxed it. r²SCAN in our DFT code at 500 eV (PAW, Γ point, dipole correction) then relaxed it for up to 12 steps, towards 0.12 eV/Å. Atoms tagged 0 stayed where the potentials put them, and those tagged 2 moved as one body. The undoped stacks' and crystalline oxides' values were calculated beforehand in our DFT code, with the same PAW files. A threshold shift is the vacuum step of a blank, which is the same stack with a layer of HfO₂, less this stack's. The learned potential is poor for open 4f shells, so it melted Y in place of Dy, and only the DFT relaxation tells the two apart. There Dy is trivalent, with its 4f electrons held in the core, so their levels are left out of the gap.", "check_against_measurements": "This method missed its check: for six elements, differences between mean shifts were 0.32 V off, where 0.25 was allowed and predicting no change gives 0.44. That supports a large change's direction, and not its size. The other quantities are unchecked. Measured with Al alone, in other stacks: +40 mV for each 10¹⁴/cm² (Suarez-Segovia et al., IEEE Electron Device Letters), and +0.12 V for 0.56 nm of its oxide (Zheng et al., IEEE Transactions on Electron Devices, 2022). Measured with Dy alone, in other stacks: about −0.25 V from a 1 nm cap, of which an unknown share reached the interface (Van Elshocht et al., Journal of Vacuum Science and Technology B 27, 209, 2009).", "limits": "There is no silicon channel, gate metal or fixed charge, and the layer was put at the interface by hand. The potentials have no explicit long-range electrostatics. PET-MAD's energies favour large dipoles more than r²SCAN's do, so it probably exaggerates differences between layers. The slab's free faces can set its gap. The melt's height is fixed by an assumed volume for each oxide, which the added thickness mostly repeats.", "note": "This is one small glass. Its step scatters from glass to glass by 0.6 to 1.2 V, depending on the layer, so only the mean of many is a prediction. A state's shares are as our DFT code divides it among the atoms, and another division would give other shares.", "caution": "Some of these results are doubtful; see the notes after them.", "zero_of_the_shifts": "The blank only adds HfO₂ to HfO₂, which should shift nothing, yet its vacuum step lies 0.26 ± 0.05 V from that of the stack with no layer, for an unknown cause. So the zero of these shifts is unsure by about that much, and those from the blank were mostly more negative than the measured ones.", "threshold_shift_of_all_cells_V": {"mean": -0.287, "standard_error": 0.082, "cells": 128, "mean_from_the_stack_with_no_layer": -0.023}, "r2SCAN": {"vacuum_step_hafnia_less_silica_eV": -2.297, "slab_gap_eV": 3.433, "highest_filled_state_shares": {"Si": 0.04, "O": 0.95, "Hf": 0.0, "Dy": 0.01, "Al": 0.0}, "lowest_empty_state_shares": {"Si": 0.0, "O": 0.4, "Hf": 0.6, "Dy": 0.0, "Al": 0.0}, "threshold_shift_V": 0.322, "largest_force_left_eV_per_angstrom": 0.035, "dopants": {"Al": {"effective_coordination_number": 3.94, "oxygen_bond_angstrom": 1.754, "share_of_its_oxygens_on_Si": 0.88, "share_of_its_oxygens_on_Hf": 0.12}, "Dy": {"effective_coordination_number": 5.44, "oxygen_bond_angstrom": 2.301, "share_of_its_oxygens_on_Si": 0.68, "share_of_its_oxygens_on_Hf": 0.4}}, "Si_O_Si_bridges": 37, "oxygens_on_one_Si": 22, "O_O_bonds": 0}, "structure_from_the_learned_potentials": {"cell_angstrom": [10.5, 10.5, 29.0], "elements": "Si Si O O O Si O Si Si O O Si O O Si O O O O O O Si O O Si Si Si Si O O O Si O O O O Si O Si O O O O O Si O O O Si O O Si O Si O O Si O O O Si O Si O O O O O Si O Si O O O O Hf O Hf O Hf O O Hf O Hf Hf O O Hf O O O Hf O Hf O Hf O O O Hf O Hf O Hf Hf O Hf O O O O O O O O O O O O Hf O O O O Hf Hf O O Hf O O O Hf Hf Hf O Hf O O Hf O O O O Dy Dy O Dy O O Dy O O Dy Al O Dy Al O O O O O", "tags": "01101100010001111011011010111101100111011111110010010011101000001100010021211111222212222112121221111122111221211121212122121212122221222111221111111111111111111111", "positions_angstrom": [[5.265, 9.789, 6.221], [7.416, 5.86, 9.262], [4.534, 7.684, 12.318], [4.364, 3.748, 6.626], [8.586, 5.472, 10.358], [0.452, 3.542, 15.721], [2.082, 4.79, 7.276], [4.171, 7.804, 8.234], [0.012, 1.104, 6.948], [1.348, 0.889, 12.584], [4.382, 6.175, 7.954], [0.307, 8.926, 5.956], [2.952, 1.602, 7.431], [0.769, 2.834, 14.286], [8.879, 8.701, 11.343], [3.08, 5.579, 15.651], [6.098, 9.103, 16.329], [5.263, 8.869, 7.598], [7.153, 2.598, 10.592], [9.331, 10.16, 11.843], [6.665, 4.502, 8.746], [3.483, 7.204, 11.186], [1.798, 2.947, 9.146], [0.81, 10.486, 6.059], [1.006, 1.244, 14.162], [8.231, 9.89, 6.193], [0.741, 6.852, 12.118], [7.365, 8.68, 15.353], [2.169, 0.462, 14.986], [9.509, 2.928, 16.349], [0.596, 0.721, 8.446], [8.095, 3.096, 11.85], [1.655, 2.973, 16.644], [3.448, 6.298, 5.585], [4.139, 8.991, 5.295], [7.336, 8.555, 11.824], [2.725, 1.182, 11.704], [4.932, 3.914, 10.577], [2.056, 1.378, 8.764], [1.955, 7.816, 11.5], [9.23, 8.371, 9.782], [9.822, 7.621, 12.178], [6.387, 6.652, 10.172], [8.024, 1.926, 13.002], [9.978, 4.655, 10.348], [3.068, 2.774, 11.924], [1.498, 8.148, 5.165], [10.365, 4.466, 8.752], [4.226, 5.394, 16.697], [6.758, 9.815, 5.534], [2.825, 8.132, 7.376], [6.052, 3.317, 9.634], [8.307, 6.558, 8.046], [2.994, 7.885, 5.768], [3.878, 7.933, 9.796], [2.632, 0.766, 10.122], [3.936, 4.174, 11.797], [8.932, 0.849, 6.585], [0.553, 5.507, 11.231], [9.318, 9.075, 5.267], [3.603, 5.219, 6.846], [0.397, 2.699, 6.837], [4.455, 2.186, 7.232], [5.073, 0.924, 6.395], [7.013, 7.489, 14.364], [7.439, 4.335, 12.684], [5.297, 2.321, 8.631], [10.45, 8.149, 7.374], [1.056, 3.74, 7.946], [3.244, 5.588, 11.295], [9.045, 8.014, 8.204], [8.076, 9.159, 7.626], [2.156, 5.648, 23.775], [10.042, 0.574, 14.538], [9.152, 5.648, 23.772], [9.07, 8.438, 18.402], [8.713, 8.851, 16.299], [4.002, 5.848, 19.714], [9.116, 7.049, 19.957], [7.286, 0.555, 19.791], [9.145, 2.839, 23.831], [2.151, 0.398, 23.781], [0.403, 1.69, 23.409], [0.407, 0.436, 21.826], [9.234, 3.51, 18.356], [9.158, 9.527, 22.312], [9.157, 0.399, 23.783], [0.402, 3.162, 22.023], [3.904, 6.938, 23.407], [6.406, 1.892, 16.528], [4.579, 6.735, 17.583], [5.653, 8.088, 23.834], [7.336, 5.849, 19.69], [5.649, 0.398, 23.768], [1.902, 8.501, 17.913], [7.412, 0.431, 21.825], [2.155, 4.276, 22.304], [9.112, 4.514, 20.17], [2.338, 7.038, 19.342], [2.171, 9.699, 20.07], [5.681, 3.087, 17.974], [5.602, 9.74, 20.085], [9.149, 4.273, 22.306], [7.39, 5.684, 21.825], [0.458, 6.026, 19.687], [3.924, 0.527, 19.551], [0.463, 4.639, 18.292], [5.647, 4.278, 22.308], [2.156, 2.84, 23.832], [0.226, 7.321, 18.075], [2.154, 8.09, 23.833], [0.353, 9.875, 18.039], [5.24, 1.327, 14.101], [5.686, 1.77, 19.604], [7.408, 8.408, 22.022], [7.359, 4.363, 18.21], [5.649, 5.646, 23.786], [9.212, 9.928, 20.137], [3.892, 0.429, 21.82], [0.204, 2.212, 18.934], [5.655, 9.52, 22.304], [5.646, 2.838, 23.832], [7.418, 9.808, 18.286], [3.905, 8.405, 22.015], [8.232, 1.759, 18.526], [3.899, 1.689, 23.401], [2.076, 3.181, 18.553], [3.901, 3.152, 22.007], [5.603, 7.092, 19.913], [7.403, 6.938, 23.409], [0.407, 8.408, 22.012], [0.408, 5.686, 21.82], [7.396, 3.158, 22.013], [0.575, 0.459, 19.756], [0.407, 6.942, 23.403], [2.156, 9.526, 22.306], [3.908, 5.682, 21.824], [5.728, 8.422, 18.256], [5.611, 4.526, 20.115], [4.29, 9.244, 14.556], [7.399, 1.692, 23.403], [9.159, 8.088, 23.835], [3.87, 1.851, 17.875], [7.414, 7.222, 18.121], [3.805, 4.467, 18.091], [6.551, 6.481, 12.363], [2.449, 9.038, 13.733], [1.864, 7.984, 15.998], [5.591, 9.796, 12.95], [3.677, 10.497, 12.23], [9.593, 3.317, 11.212], [4.369, 0.449, 15.868], [0.345, 5.127, 15.576], [2.332, 1.7, 19.937], [8.404, 0.771, 16.456], [8.798, 0.376, 13.302], [3.854, 9.563, 17.998], [6.116, 3.223, 14.304], [1.553, 6.34, 15.314], [4.775, 4.489, 13.132], [7.563, 10.106, 14.402], [2.208, 4.578, 20.186], [5.401, 4.384, 16.205], [1.338, 6.823, 13.633]]}, "structure_after_r2SCAN": {"cell_angstrom": [10.5, 10.5, 29.0], "elements": "Si Si O O O Si O Si Si O O Si O O Si O O O O O O Si O O Si Si Si Si O O O Si O O O O Si O Si O O O O O Si O O O Si O O Si O Si O O Si O O O Si O Si O O O O O Si O Si O O O O Hf O Hf O Hf O O Hf O Hf Hf O O Hf O O O Hf O Hf O Hf O O O Hf O Hf O Hf Hf O Hf O O O O O O O O O O O O Hf O O O O Hf Hf O O Hf O O O Hf Hf Hf O Hf O O Hf O O O O Dy Dy O Dy O O Dy O O Dy Al O Dy Al O O O O O", "tags": "01101100010001111011011010111101100111011111110010010011101000001100010021211111222212222112121221111122111221211121212122121212122221222111221111111111111111111111", "positions_angstrom": [[5.265, 9.789, 6.221], [7.422, 5.858, 9.249], [4.583, 7.639, 12.331], [4.364, 3.748, 6.626], [8.594, 5.477, 10.359], [0.792, 3.446, 15.563], [2.082, 4.79, 7.276], [4.171, 7.804, 8.234], [0.012, 1.104, 6.948], [1.503, 0.747, 12.473], [4.382, 6.175, 7.954], [0.307, 8.926, 5.956], [2.952, 1.602, 7.431], [1.073, 2.734, 14.127], [8.968, 8.698, 11.302], [3.351, 5.507, 15.529], [6.458, 9.0, 16.179], [5.263, 8.869, 7.598], [7.29, 2.539, 10.491], [9.379, 10.202, 11.678], [6.665, 4.502, 8.746], [3.573, 7.142, 11.16], [1.793, 2.942, 9.152], [0.81, 10.486, 6.059], [1.236, 1.132, 14.044], [8.231, 9.89, 6.193], [0.832, 6.883, 12.085], [7.695, 8.579, 15.171], [2.409, 0.366, 14.864], [9.873, 2.806, 16.201], [0.596, 0.721, 8.446], [8.202, 3.061, 11.762], [2.016, 2.881, 16.466], [3.448, 6.298, 5.585], [4.139, 8.991, 5.295], [7.436, 8.504, 11.779], [2.875, 1.114, 11.622], [5.108, 3.858, 10.67], [2.056, 1.378, 8.764], [2.064, 7.796, 11.453], [9.301, 8.316, 9.766], [9.955, 7.708, 12.189], [6.39, 6.654, 10.149], [8.184, 1.916, 12.942], [10.011, 4.695, 10.331], [3.172, 2.707, 11.88], [1.498, 8.148, 5.165], [10.365, 4.466, 8.752], [4.534, 5.338, 16.535], [6.758, 9.815, 5.534], [2.825, 8.132, 7.376], [6.126, 3.277, 9.614], [8.307, 6.558, 8.046], [2.994, 7.885, 5.768], [3.943, 7.924, 9.8], [2.728, 0.728, 10.05], [4.038, 4.113, 11.82], [8.932, 0.849, 6.585], [0.59, 5.561, 11.185], [9.318, 9.075, 5.267], [3.603, 5.219, 6.846], [0.397, 2.699, 6.837], [4.455, 2.186, 7.232], [5.073, 0.924, 6.395], [7.329, 7.342, 14.254], [7.519, 4.291, 12.58], [5.297, 2.321, 8.631], [10.45, 8.149, 7.374], [1.056, 3.74, 7.946], [3.348, 5.524, 11.281], [9.045, 8.014, 8.204], [8.076, 9.159, 7.626], [2.562, 5.523, 23.576], [10.25, 0.528, 14.429], [9.558, 5.523, 23.573], [9.467, 8.329, 18.157], [9.068, 8.738, 16.088], [4.383, 5.759, 19.536], [9.508, 6.938, 19.734], [7.685, 0.434, 19.598], [9.551, 2.713, 23.632], [2.557, 0.272, 23.582], [0.809, 1.564, 23.21], [0.813, 0.311, 21.627], [9.623, 3.403, 18.175], [9.564, 9.402, 22.113], [9.563, 0.274, 23.584], [0.808, 3.037, 21.824], [4.31, 6.812, 23.209], [6.737, 1.852, 16.38], [4.906, 6.684, 17.409], [6.059, 7.962, 23.636], [7.74, 5.761, 19.486], [6.055, 0.272, 23.569], [2.31, 8.406, 17.756], [7.818, 0.305, 21.626], [2.561, 4.15, 22.105], [9.511, 4.403, 19.991], [2.724, 6.934, 19.193], [2.56, 9.578, 19.885], [6.044, 3.052, 17.851], [6.006, 9.622, 19.892], [9.555, 4.148, 22.107], [7.796, 5.559, 21.626], [0.851, 5.915, 19.494], [4.319, 0.44, 19.373], [0.85, 4.54, 18.108], [6.053, 4.152, 22.109], [2.562, 2.715, 23.633], [0.636, 7.212, 17.88], [2.56, 7.965, 23.634], [0.764, 9.766, 17.85], [5.481, 1.291, 13.964], [6.078, 1.648, 19.408], [7.814, 8.283, 21.824], [7.762, 4.286, 18.02], [6.055, 5.52, 23.587], [9.605, 9.802, 19.943], [4.298, 0.303, 21.621], [0.59, 2.109, 18.773], [6.06, 9.394, 22.105], [6.052, 2.713, 23.633], [7.828, 9.732, 18.069], [4.311, 8.279, 21.816], [8.613, 1.675, 18.379], [4.305, 1.563, 23.202], [2.456, 3.061, 18.377], [4.307, 3.027, 21.808], [6.0, 6.967, 19.727], [7.809, 6.812, 23.21], [0.813, 8.283, 21.814], [0.814, 5.56, 21.622], [7.802, 3.033, 21.814], [0.962, 0.342, 19.561], [0.813, 6.816, 23.204], [2.561, 9.401, 22.107], [4.314, 5.556, 21.625], [6.106, 8.337, 18.055], [5.989, 4.387, 19.889], [4.61, 9.231, 14.465], [7.805, 1.566, 23.205], [9.565, 7.962, 23.636], [4.225, 1.813, 17.739], [7.787, 7.137, 17.935], [4.14, 4.41, 17.919], [6.629, 6.429, 12.314], [2.76, 8.912, 13.64], [2.238, 7.917, 15.839], [5.811, 9.835, 12.822], [3.871, 10.465, 12.133], [9.7, 3.334, 11.179], [4.605, 0.45, 15.72], [0.635, 5.027, 15.443], [2.71, 1.572, 19.772], [8.675, 0.694, 16.29], [9.0, 0.382, 13.186], [4.229, 9.511, 17.814], [6.342, 3.193, 14.199], [1.817, 6.269, 15.205], [4.847, 4.423, 13.172], [7.818, 10.028, 14.262], [2.6, 4.456, 20.005], [5.737, 4.354, 16.074], [1.482, 6.796, 13.571]]}, "notes_on_the_results": {"known_limit": "Where our DFT code holds a lanthanide's 4f shell in the core, it uses pslibrary's PAW files with an added f projector. That projector was set by agreement with VASP, so a repeat in VASP isn't wholly independent. "}, "run_times": ["melt and quench of 2 cells with the learned potential PET-MAD, 64 runs (164 atoms): 2,226 to 5,604 s each on 4 vCPUs (AMD EPYC, Intel Xeon).", "r²SCAN relaxation in our DFT code, 128 runs (164 atoms): 126 to 999 s each on 16 vCPUs (AMD EPYC, Intel Xeon).", "HSE06 single point in our DFT code, 4 runs (164 atoms): 630 to 1,630 s each on 16 vCPUs (AMD EPYC, Intel Xeon)."]}